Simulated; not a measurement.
{"formula": "Mg14ZrSn", "space_group": "P-6m2", "property": "optical response and colour of a metal", "method": {"name": "r²SCAN", "program": "dft", "known_error": "In our tests on 21 metals, its reflectance near 633 nm missed the measured one by 4 percentage points in the median, but by 19 to 28 in copper, TiN and AuAl₂, and in an earlier test by 38 in VN."}, "notes": ["The spectrum is that of independent particles, without local fields or spin–orbit coupling. The free electrons' damping isn't calculated, but taken as 0.1 eV. The transitions between bands are smeared by 0.1 eV, and their lifetimes, which would smooth peaks and dips, are left out.", "A reflectance is a flat surface's at normal incidence, and the colour is that of its mirror reflection in daylight. They and ε are means over polarisations. The film is free-standing and has that mean ε, and the sunlight is AM1.5G. The sphere is far smaller than the wavelength, and a value for a range is a mean over photon energy. The dip is the lowest clear local minimum from 390 to 750 nm, and its place is only rough.", "The lowest plasmon is taken as the first energy at which ε₁ rises through zero with an ε₂ under 2, or under 5 if that zero is sharp. The strongest peak of energy loss can lie far higher. Over 8 eV ε₁ often grazes zero, so the plasmon can be many eV wide, and another zero could have counted. Its energy hasn't been tested against measurement."], "caution": "The crystal's structure or ground state is in some doubt; see the notes after the results.", "values": {"unscreened_plasma_energy_of_free_electrons_eV": 3.91, "least_unscreened_plasma_energy_over_polarisations_eV": 2.82, "polarisation_of_plasmon_and_onset": "across c", "lowest_plasmon_eV": 11.69, "interband_onset_eV": null, "reflectance_percent": {"450 nm": 77, "550 nm": 74, "633 nm": 77, "650 nm": 77}, "permittivity_at_633_nm": {"ε1": -22, "ε2": 22}, "dip_in_reflectance": {"wavelength_nm": 550, "reflectance_percent": 74}, "interband_ε2": {"0.5 eV": 125, "0.75 eV": 94, "1 eV": 70, "1.25 eV": 51, "1.5 eV": 39, "2 eV": 21, "3 eV": 8.5, "5 eV": 1.4}, "plasmonic_quality_−ε1/ε2_at_633_nm": 1.0, "colour_CIELAB": {"L*": 89, "a*": 2, "b*": -1, "C*": 2}, "sunlight_absorbed_by_an_opaque_piece_percent": 23, "daylight_through_a_10_nm_film_percent": 18, "width_of_hyperbolic_range_eV": 0.0, "absorption_of_a_small_sphere_in_water_um2_per_um3": {"400 to 700 nm": 10, "700 to 1350 nm": 2.5}, "mean_interband_ε2_from_800_to_2500_nm": 73}, "structure": {"cell": {"a": 6.36, "c": 10.252}, "sites": [["Mg", "2g", 0, 0, 0.2404], ["Mg", "3j", 0.8291, 0.1709, 0], ["Mg", "3k", 0.8353, 0.1647, 0.5], ["Mg", "6n", 0.4959, 0.5041, 0.2493], ["Zr", "1c", "1/3", "2/3", 0], ["Sn", "1d", "1/3", "2/3", 0.5]], "relaxed_in": "r²SCAN", "starting_structure": "a calculated one from the Alexandria database"}, "ground_state": {"method": "r²SCAN", "program": "dft", "energy_above_hull_meV_per_atom": 70, "magnetic_order": "none"}, "notes_on_the_results": {"notes": ["The free electrons' plasma energy is 3.91 eV (4.4 across c and 2.8 along c). The plasmon is given for light polarised across c, where the crystal conducts best. With the transitions between bands, the lowest plasmon lies at 11.69 eV, where that polarisation's ε₁ rises through zero and ε₂, with the free electrons' part, is 0.14.", "For light polarised across c, the ε₂ of the transitions between bands is already over 1 at 0.3 eV, the lowest energy that is looked at, so no onset is given. A clear window, in which it stays under 1 just above the plasmon, is looked for only where the plasmon lies under 5 eV.", "At 633 nm, depending on the polarisation, it reflects 75% across c and 79% along c, a contrast of 4 points.", "The absorption of a small sphere of it in water has no strong, clear peak between 0.5 and 5 eV, but rises to 187 μm² per μm³ by 5 eV. The sphere's plasmon needs ε₁ near −3.5 and a small ε₂.", "From 0.3 eV, the lowest energy that is looked at, to 0.66 eV, ε₁ is negative for one polarisation and positive for another, and that is the widest of several such stretches. But to count as hyperbolic it has to be larger in size than ε₂ in both, and no such range is 0.05 eV wide. Within that stretch it comes nearest at 0.47 eV, where ε is −36 + 145i across c and 16 + 131i along c.", "The remaining notes are on the crystal's structure and ground state.", "Another structure of this formula, one from the Materials Project in space group Amm2, lies 14 meV per atom below the crystal."]}, "run_times": {"this_property": ["r²SCAN single point with independent-particle optics (16 atoms, 245 k-points, 194 bands, k·p interpolation between the k-points): 2.8 min on 4 vCPUs (Intel Xeon)."]}}